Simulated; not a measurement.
{"material": "amorphous SiO₂/largely crystalline HfO₂ with an oxide layer of 75% Gd and 25% Sr", "family": "dipole layers between amorphous silica and largely crystalline hafnia", "design": {"dopant": "Sr", "codopant": "Gd", "share": 75}, "added_cations_1e14_per_cm2": {"Gd": 5.44, "Sr": 1.81}, "method": "Learned potentials made this structure. NEP89 quenched the two films, and PET-MAD relaxed them, and then, with every mass set to 25 u, melted the middle of the stack at 5000 K, held it at 3200 K for 4.5 ps, cooled it to 1400 K in 9 ps and then to 100 K, and relaxed it. r²SCAN in VASP at 420 eV (PAW, Γ point, dipole correction) then relaxed it for up to 12 steps, towards 0.12 eV/Å. Atoms tagged 0 stayed where the potentials put them, and those tagged 2 moved as one body. A threshold shift is the vacuum step of a blank, which is the same stack with a layer of HfO₂, less this stack's. The learned potential is poor for open 4f shells, so it melted Y in place of Gd, and only the DFT relaxation tells the two apart. There Gd is trivalent, with its 4f electrons held in the core, so their levels are left out of the gap. Our DFT code has no PAW file of Eu, Gd or Yb with 4f in the core, so VASP calculated these cells. The undoped ones are our DFT code's.", "check_against_measurements": "This method missed its check: for six elements, differences between mean shifts were 0.32 V off, where 0.25 was allowed and predicting no change gives 0.44. That supports a large change's direction, and not its size. The other quantities are unchecked. Measured with Gd alone, in other stacks: about −0.35 V from a cap of unknown dose, though +0.11 V without the gate's silicon overlayer (Caraveo-Frescas et al., Applied Physics Letters, 2012). Measured with Sr alone, in other stacks: the most negative of five caps of unknown dose (Kirsch et al., Applied Physics Letters, 2008), whose shifts were 0.25 to 0.6 V in size (Sivasubramani et al., VLSI Symposium 2007).", "limits": "There is no silicon channel, gate metal or fixed charge, and the layer was put at the interface by hand. The potentials have no explicit long-range electrostatics. PET-MAD's energies favour large dipoles more than r²SCAN's do, so it probably exaggerates differences between layers. The slab's free faces can set its gap. The melt's height is fixed by an assumed volume for each oxide, which the added thickness mostly repeats.", "note": "This is one small glass. Its step scatters from glass to glass by 0.6 to 1.2 V, depending on the layer, so only the mean of many is a prediction. A state's shares are of its weight inside VASP's PAW spheres, and another division would give other shares.", "zero_of_the_shifts": "The blank only adds HfO₂ to HfO₂, which should shift nothing, yet its vacuum step lies 0.26 ± 0.05 V from that of the stack with no layer, for an unknown cause. So the zero of these shifts is unsure by about that much, and those from the blank were mostly more negative than the measured ones.", "threshold_shift_of_all_cells_V": {"mean": -0.618, "standard_error": 0.074, "cells": 128, "mean_from_the_stack_with_no_layer": -0.353}, "r2SCAN": {"vacuum_step_hafnia_less_silica_eV": -1.371, "slab_gap_eV": 3.744, "highest_filled_state_shares": {"O": 0.97, "Si": 0.01, "Hf": 0.0, "Gd": 0.0, "Sr": 0.02}, "lowest_empty_state_shares": {"O": 0.13, "Si": 0.0, "Hf": 0.86, "Gd": 0.01, "Sr": 0.0}, "threshold_shift_V": -0.525, "largest_force_left_eV_per_angstrom": 0.442, "dopants": {"Gd": {"effective_coordination_number": 5.12, "oxygen_bond_angstrom": 2.274, "share_of_its_oxygens_on_Si": 0.5, "share_of_its_oxygens_on_Hf": 0.62}, "Sr": {"effective_coordination_number": 5.07, "oxygen_bond_angstrom": 2.538, "share_of_its_oxygens_on_Si": 0.64, "share_of_its_oxygens_on_Hf": 0.55}}, "Si_O_Si_bridges": 40, "oxygens_on_one_Si": 16, "O_O_bonds": 0}, "structure_from_the_learned_potentials": {"cell_angstrom": [10.5, 10.5, 29.0], "elements": "O O O O Si Si O Si Si Si Si O O Si O O O O Si O O O Si O O O Si Si O Si Si Si Si O O O O Si O O O Si O Si O O O O Si O O O O O O Si Si O Si O O O O O Si O O O O Si O O Hf O O O O O O O O O O O O O O Hf O Hf O Hf O O Hf O O O O O Hf Hf O Hf O O O O O Hf O Hf Hf Hf O Hf O Hf O Hf O O O O O O Hf Hf Hf O Hf O O O Hf Hf Hf O O O O Hf Hf O Gd Gd O O O O O O Gd O O Sr Gd O Gd Gd O Sr O", "tags": "1110011010111111010010010010010001010111011110111000001101001110101001011121111211222112221122121211212122222221122212121212111222121121211211121111111111111111111", "positions_angstrom": [[8.512, 2.266, 12.256], [3.917, 8.506, 13.079], [2.505, 3.202, 13.656], [1.158, 9.436, 7.246], [10.282, 9.322, 8.052], [10.058, 6.064, 14.21], [5.247, 10.043, 10.178], [3.871, 9.848, 6.56], [1.083, 0.814, 10.042], [7.702, 5.45, 6.512], [3.932, 0.168, 9.429], [3.185, 7.389, 10.033], [1.642, 4.127, 11.177], [3.482, 8.446, 14.729], [5.079, 1.664, 15.392], [6.32, 9.476, 12.347], [6.388, 6.367, 6.313], [0.295, 9.933, 9.496], [8.786, 3.986, 8.905], [4.925, 8.612, 6.39], [10.266, 4.454, 9.35], [4.45, 1.598, 8.882], [5.206, 7.167, 7.073], [9.217, 10.401, 13.194], [5.641, 7.363, 8.638], [8.546, 9.056, 5.472], [5.399, 8.1, 12.462], [4.771, 2.083, 7.368], [7.656, 3.997, 5.777], [1.3, 3.953, 9.596], [1.164, 9.407, 5.634], [3.706, 4.853, 7.968], [9.131, 0.048, 5.875], [4.647, 5.149, 9.305], [3.899, 6.18, 7.033], [7.852, 3.486, 10.119], [9.299, 10.493, 7.505], [7.216, 2.963, 11.525], [9.146, 1.696, 15.176], [0.68, 5.17, 13.424], [9.624, 7.906, 7.592], [9.132, 0.842, 11.852], [3.963, 9.895, 15.395], [9.872, 0.399, 14.667], [6.201, 7.257, 13.57], [0.422, 7.996, 5.226], [2.612, 0.313, 10.394], [5.418, 7.064, 11.226], [4.622, 6.762, 9.798], [3.931, 3.467, 7.137], [6.352, 2.299, 7.236], [4.395, 0.877, 6.325], [0.125, 0.099, 5.169], [2.744, 9.601, 5.376], [4.102, 7.117, 15.36], [6.449, 0.106, 11.127], [9.46, 7.758, 5.956], [1.885, 8.473, 14.802], [7.792, 2.586, 6.583], [8.871, 6.288, 5.736], [8.826, 5.238, 14.907], [5.548, 0.016, 17.582], [0.152, 1.072, 11.346], [8.246, 1.367, 5.593], [5.35, 0.152, 15.946], [8.867, 2.793, 7.794], [1.282, 2.289, 9.298], [2.251, 5.004, 8.667], [7.91, 5.144, 8.117], [2.012, 4.44, 12.758], [3.472, 9.816, 8.148], [8.078, 0.056, 10.844], [5.403, 3.09, 16.89], [9.665, 7.94, 17.661], [1.642, 9.48, 23.828], [7.44, 7.511, 16.079], [7.191, 5.258, 17.568], [1.898, 4.116, 18.929], [7.257, 2.785, 17.466], [6.885, 5.981, 23.831], [0.602, 6.37, 19.718], [4.234, 4.687, 17.712], [1.957, 7.729, 22.012], [9.7, 9.484, 23.779], [9.696, 5.988, 23.786], [7.351, 7.699, 18.838], [5.538, 2.898, 19.31], [5.737, 0.732, 23.4], [4.487, 4.239, 21.818], [8.329, 5.985, 22.309], [1.948, 7.659, 17.538], [2.328, 7.798, 19.44], [4.487, 0.732, 21.813], [7.213, 4.234, 22.016], [7.184, 4.148, 19.301], [7.212, 0.733, 22.015], [3.151, 6.092, 20.262], [4.443, 5.992, 23.777], [8.606, 5.751, 20.185], [9.739, 4.587, 17.915], [5.741, 4.233, 23.403], [1.949, 2.074, 18.305], [7.211, 7.733, 22.018], [3.952, 4.277, 19.663], [1.96, 0.732, 22.011], [9.739, 0.733, 21.825], [9.699, 2.483, 23.78], [6.886, 9.483, 23.831], [1.958, 4.235, 22.006], [3.075, 9.481, 22.295], [4.444, 9.484, 23.768], [10.129, 0.249, 19.705], [0.78, 8.9, 16.516], [0.494, 0.731, 23.406], [9.738, 4.235, 21.826], [5.737, 7.732, 23.404], [4.41, 7.682, 18.551], [0.495, 4.232, 23.407], [8.642, 9.47, 20.249], [0.492, 7.73, 23.41], [9.03, 0.484, 18.093], [1.641, 5.978, 23.83], [5.924, 9.706, 20.093], [1.642, 2.485, 23.823], [8.48, 2.91, 20.157], [3.21, 2.264, 20.137], [4.658, 0.548, 19.573], [3.078, 5.983, 22.298], [8.327, 9.483, 22.307], [4.444, 2.484, 23.767], [10.47, 4.407, 19.779], [6.886, 2.483, 23.827], [0.15, 6.656, 15.655], [0.612, 8.995, 19.747], [8.329, 2.483, 22.306], [9.436, 7.618, 19.682], [3.076, 2.484, 22.293], [5.768, 5.552, 19.9], [0.272, 2.192, 19.45], [9.74, 7.73, 21.825], [3.211, 9.645, 20.077], [8.784, 6.148, 16.722], [5.727, 7.673, 19.98], [4.486, 7.731, 21.815], [7.926, 8.532, 14.112], [2.607, 1.675, 15.164], [1.253, 0.13, 17.623], [5.396, 4.51, 15.486], [9.481, 9.545, 15.557], [6.165, 1.672, 11.364], [9.6, 7.289, 13.271], [6.474, 4.086, 12.323], [7.67, 9.432, 17.444], [0.968, 0.438, 14.638], [3.143, 5.597, 12.753], [1.942, 5.287, 16.672], [5.464, 6.46, 16.942], [6.683, 9.966, 15.385], [9.339, 2.443, 17.119], [5.208, 5.237, 13.513], [3.754, 1.861, 17.517], [1.804, 7.58, 11.891], [1.298, 2.805, 16.561]]}, "structure_after_r2SCAN": {"cell_angstrom": [10.5, 10.5, 29.0], "elements": "O O O O Si Si O Si Si Si Si O O Si O O O O Si O O O Si O O O Si Si O Si Si Si Si O O O O Si O O O Si O Si O O O O Si O O O O O O Si Si O Si O O O O O Si O O O O Si O O Hf O O O O O O O O O O O O O O Hf O Hf O Hf O O Hf O O O O O Hf Hf O Hf O O O O O Hf O Hf Hf Hf O Hf O Hf O Hf O O O O O O Hf Hf Hf O Hf O O O Hf Hf Hf O O O O Hf Hf O Gd Gd O O O O O O Gd O O Sr Gd O Gd Gd O Sr O", "tags": "1110011010111111010010010010010001010111011110111000001101001110101001011121111211222112221122121211212122222221122212121212111222121121211211121111111111111111111", "positions_angstrom": [[8.505, 2.13, 12.324], [4.252, 8.339, 13.056], [3.22, 3.375, 13.28], [1.158, 9.436, 7.246], [10.282, 9.322, 8.052], [10.477, 5.808, 14.106], [5.303, 10.017, 10.141], [3.871, 9.848, 6.56], [1.132, 0.836, 9.946], [7.702, 5.45, 6.512], [3.972, 0.149, 9.427], [3.318, 7.492, 10.084], [1.753, 3.94, 11.058], [3.895, 8.168, 14.688], [5.469, 1.383, 15.286], [6.563, 9.348, 12.217], [6.388, 6.367, 6.313], [0.332, 9.925, 9.486], [8.786, 3.986, 8.905], [4.925, 8.612, 6.39], [10.286, 4.412, 9.32], [4.45, 1.598, 8.882], [5.206, 7.167, 7.073], [9.586, 10.246, 12.971], [5.641, 7.363, 8.638], [8.546, 9.056, 5.472], [5.732, 7.95, 12.438], [4.771, 2.083, 7.368], [7.656, 3.997, 5.777], [1.321, 3.896, 9.505], [1.164, 9.407, 5.634], [3.706, 4.853, 7.968], [9.131, 0.048, 5.875], [4.647, 5.142, 9.303], [3.899, 6.18, 7.033], [7.931, 3.419, 10.141], [9.299, 10.493, 7.505], [7.271, 2.869, 11.527], [10.089, 1.558, 14.896], [0.833, 4.584, 13.449], [9.624, 7.906, 7.592], [9.228, 0.807, 11.762], [4.671, 9.434, 15.37], [10.602, 0.198, 14.26], [6.559, 7.136, 13.556], [0.422, 7.996, 5.226], [2.641, 0.315, 10.39], [5.594, 6.891, 11.222], [4.682, 6.745, 9.828], [3.931, 3.467, 7.137], [6.352, 2.299, 7.236], [4.395, 0.877, 6.325], [0.125, 0.099, 5.169], [2.744, 9.601, 5.376], [4.311, 6.666, 15.144], [6.555, 0.032, 11.055], [9.46, 7.758, 5.956], [2.333, 8.464, 14.864], [7.792, 2.586, 6.583], [8.871, 6.288, 5.736], [9.071, 5.285, 14.777], [6.087, -0.202, 17.442], [0.16, 1.25, 11.164], [8.246, 1.367, 5.593], [5.926, -0.109, 15.812], [8.867, 2.793, 7.794], [1.352, 2.252, 9.108], [2.251, 5.004, 8.667], [7.91, 5.144, 8.117], [2.181, 4.421, 12.55], [3.472, 9.816, 8.148], [8.176, 0.059, 10.719], [6.006, 2.892, 16.691], [10.29, 7.707, 17.519], [2.43, 9.233, 23.641], [7.988, 7.42, 16.117], [7.712, 4.951, 17.348], [2.593, 3.886, 18.707], [7.845, 2.437, 17.176], [7.673, 5.735, 23.644], [1.34, 6.12, 19.502], [4.956, 4.456, 17.602], [2.745, 7.483, 21.825], [10.488, 9.238, 23.592], [10.484, 5.742, 23.599], [8.146, 7.326, 18.818], [6.324, 2.698, 19.272], [6.525, 0.485, 23.213], [5.275, 3.992, 21.631], [9.117, 5.738, 22.122], [2.626, 7.473, 17.385], [3.059, 7.536, 19.264], [5.275, 0.485, 21.626], [8.0, 3.987, 21.828], [7.897, 3.946, 19.151], [7.999, 0.486, 21.828], [3.921, 5.85, 20.081], [5.231, 5.745, 23.59], [9.383, 5.474, 20.028], [10.312, 4.332, 17.749], [6.529, 3.987, 23.216], [2.676, 1.914, 18.038], [7.999, 7.487, 21.831], [4.679, 4.014, 19.514], [2.748, 0.485, 21.824], [10.527, 0.487, 21.638], [10.487, 2.236, 23.593], [7.674, 9.237, 23.644], [2.745, 3.989, 21.819], [3.863, 9.234, 22.108], [5.232, 9.238, 23.581], [10.906, 0.038, 19.496], [1.312, 8.755, 16.594], [1.282, 0.485, 23.219], [10.526, 3.989, 21.639], [6.524, 7.486, 23.217], [5.164, 7.39, 18.316], [1.283, 3.986, 23.22], [9.416, 9.245, 20.06], [1.28, 7.484, 23.223], [9.751, 0.203, 17.921], [2.429, 5.732, 23.642], [6.717, 9.452, 19.69], [2.43, 2.239, 23.636], [9.236, 2.687, 19.941], [3.911, 2.058, 20.027], [5.353, 0.376, 19.384], [3.865, 5.736, 22.111], [9.115, 9.237, 22.12], [5.232, 2.237, 23.58], [11.159, 4.133, 19.578], [7.673, 2.236, 23.64], [0.664, 6.274, 15.544], [1.357, 8.758, 19.482], [9.117, 2.236, 22.119], [10.185, 7.365, 19.54], [3.864, 2.238, 22.106], [6.521, 5.317, 19.803], [1.023, 1.978, 19.247], [10.527, 7.484, 21.638], [3.99, 9.367, 19.919], [9.319, 5.965, 16.649], [6.42, 7.369, 19.799], [5.274, 7.485, 21.628], [8.445, 8.314, 14.092], [3.19, 1.605, 14.525], [1.884, 0.004, 17.533], [5.729, 4.241, 15.243], [10.328, 9.404, 15.249], [6.215, 1.58, 11.356], [10.237, 7.094, 13.155], [6.514, 4.011, 12.27], [8.099, 9.267, 17.685], [1.628, 0.325, 13.758], [3.002, 5.794, 12.559], [2.581, 5.113, 16.487], [6.032, 6.235, 16.56], [7.355, 9.884, 15.298], [9.936, 2.158, 16.915], [5.11, 5.103, 13.344], [4.586, 1.661, 17.699], [1.962, 7.958, 11.953], [2.245, 2.576, 16.221]]}, "run_times": ["melt and quench of 2 cells with the learned potential PET-MAD, 64 runs (163 atoms): 2,127 to 6,183 s each on 4 vCPUs (AMD EPYC, Intel Xeon).", "r²SCAN relaxation in VASP, 128 runs (163 atoms): 764 to 6,133 s each on 16 vCPUs (AMD EPYC, Intel Xeon).", "HSE06 single point in VASP, 4 runs (163 atoms): 1,410 to 1,821 s each on 16 vCPUs (AMD EPYC, Intel Xeon)."]}